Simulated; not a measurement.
{"formula": "ScN", "space_group": "Fm-3m", "property": "pair of antisites", "of": {"defect": "N and Sc on each other's sites", "ends_as": "another defect, in which an exchanged atom lies far from the site that it was given", "charge": 0}, "method": {"name": "r²SCAN supercell, relaxed in a fixed cell", "program": "dft", "known_error": "It wasn't checked against measurement; in seven tests a larger cell changed it by up to 0.34 eV, and may change it by more where the two atoms aren't neighbours or leave their sites."}, "notes": ["Two nearby atoms of unlike elements, from among N and Sc, were exchanged in a supercell of 72 atoms that repeats every 10.1 Å, and all atoms were relaxed in the fixed cell.", "This functional tends to spread electrons that may really be localised, with a distortion and a deep level, and no starting structure was made to localise one.", "Only the neutral defect was calculated, though in a crystal with a gap a charged one may cost less."], "caution": "Some of these results are doubtful; see the notes after them.", "structure": {"cell": {"a": 4.498}, "sites": [["Sc", "4a", 0, 0, 0], ["N", "4b", 0.5, 0.5, 0.5]], "relaxed_in": "r²SCAN", "starting_structure": "a measured one from the Crystallography Open Database"}, "values": {"energy_to_exchange_two_nearby_atoms_eV": 18.96}, "ground_state": {"method": "r²SCAN", "program": "dft", "energy_above_hull_meV_per_atom": 0, "magnetic_order": "none"}, "notes_on_the_results": {"notes": ["The cheapest pair that stays exchanged is N–Sc (3.90 Å), whose exchange takes 18.96 eV.", "The exchanged Sc ends 1.6 Å and the exchanged N ends 1.3 Å from the site that it was given, so the energy is that of what the swap turns into, and not of a plain pair of antisites. The distances that shorten by 0.4 Å or more, to under 3.6 Å, are 1 Sc–Sc from 3.90 to 2.48 Å, 3 N–Sc from 3.18 to 1.99 Å, 1 N–N from 2.25 to 1.32 Å, 2 N–Sc from 3.18 to 2.29 Å, 2 N–Sc from 3.18 to 2.43 Å, 1 N–Sc from 4.50 to 3.24 Å and 7 more, which may include new bonds. Besides, 1 N and 1 Sc move by 1.3 to 1.6 Å.", "The crystal's gap in r²SCAN is 0.33 eV, and the swap leaves 4.0 electrons in the conduction band or near it. Electrons or holes crowd the band of so small a cell, and an estimate of that, 0.13 eV, has been taken off the energy. Even so, the swap's energy can lie 0.5 eV from a lone one's.", "A learned potential (PET-OMat) gave DFT its first guess. It also pushed the atoms around this pair to look for other minima, and the lowest that it reached in that way went back in DFT. N–Sc (2.25 Å) doesn't count, since on relaxing one of the two atoms goes back to its own site. The relaxation kept any symmetry that the pair has, which may be all that stops its atoms from going back.", "The remaining notes are on the crystal's structure and ground state.", "In r²SCAN, a gap as narrow as this crystal's is often half the real one, or less."]}, "run_times": {"this_property": ["The learned potential PET-OMat, relaxations of a supercell with an antisite pair, 2 runs (72 atoms, 1 defect position): 20 to 57 s each on 16 vCPUs.", "r²SCAN relaxation in a fixed cell, 4 runs (72 atoms, 16 k-points): from 5.3 min (5 steps) to 17 min (15 steps) on 16 vCPUs (Intel Xeon), summing to 37 min.", "r²SCAN single point, 7 runs (72 atoms): from 3.1 min to 7.8 min (both of those: 16 k-points, spin-polarised) on 16 vCPUs, summing to 32 min.", "r²SCAN single point, 2 runs (2 atoms): 6 s (576 k-points) and 18 s (2,304 k-points) on 4 vCPUs (Intel Xeon).", "Together these used 19 vCPU-hours.", "Its runs, timed or not, include those on the perfect crystal."]}}